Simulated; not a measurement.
{"formula": "Ti5In4", "space_group": "I4/mmm", "property": "magnetic ordering temperature, exchange couplings and magnons", "method": {"name": "r²SCAN linear response, with a classical Monte Carlo", "program": "The DFT code and UppASD 6.0.2"}, "notes": ["The spins are turned slightly, with all the electrons free to relax, and the energy is mapped on E = −Σ J e·e over pairs of unit vectors, so a positive J favours parallel spins.", "The response is on a k-mesh of 288 points, with 192 empty bands and a smearing of 0.1 eV.", "The model leaves out anisotropy, which can hold a collinear order against a small gain.", "The Curie–Weiss temperature is much rougher than an ordering temperature, and can have the wrong sign where couplings compete.", "A coupling's neighbours are the number of such pairs that an atom of its first site has, on average.", "An element's sites are numbered as they come in the structure."], "caution": "Some of these results are doubtful; see the notes after them.", "structure": {"cell": {"a": 10.171, "c": 3.318}, "sites": [["Ti", "2a", 0, 0, 0], ["Ti", "8i", 0.3422, 0, 0], ["In", "8h", 0.333, 0.333, 0]], "relaxed_in": "r²SCAN", "starting_structure": "a calculated one from the Alexandria database"}, "values": {"neel_temperature_K": null, "mean_field_temperature_K": null, "curie_weiss_temperature_K": -320, "model_keeps_the_order": false, "magnon_bandwidth_meV": null, "mean_spins_with_what_they_induce_μB": {"Ti1": 0.56, "Ti2": 0.59}, "chief_couplings": [{"pair": "Ti2–Ti2", "distance_Å": 3.21, "neighbours": 1, "spins": "opposed", "J_meV": -25.6}, {"pair": "Ti2–Ti2", "distance_Å": 3.32, "neighbours": 2, "spins": "opposed", "J_meV": -19.9}, {"pair": "Ti2–Ti2", "distance_Å": 4.62, "neighbours": 2, "spins": "parallel", "J_meV": 8.9}, {"pair": "Ti2–Ti2", "distance_Å": 6.64, "neighbours": 2, "spins": "parallel", "J_meV": -4.5}, {"pair": "Ti1–Ti1", "distance_Å": 3.32, "neighbours": 2, "spins": "opposed", "J_meV": -17.7}, {"pair": "Ti1–Ti2", "distance_Å": 3.48, "neighbours": 2, "spins": "parallel", "J_meV": -2.5}, {"pair": "Ti1–Ti2", "distance_Å": 4.81, "neighbours": 4, "spins": "opposed", "J_meV": -3.9}, {"pair": "Ti1–Ti2", "distance_Å": 5.58, "neighbours": 8, "spins": "half opposed", "J_meV": -1.6}]}, "ground_state": {"method": "r²SCAN", "program": "dft", "energy_above_hull_meV_per_atom": 76, "magnetic_order": "antiferromagnetic"}, "notes_on_the_results": {"notes": ["With all its spins parallel, the crystal lies 4.6 meV per spin above this order in r²SCAN, which is far less than in the model. So its spins don't follow the model, and none of these values can be relied on.", "In this calculation it is a metal. The moment on Ti2 (0.11 μB) counts as induced, and not as a spin.", "All of one atom's couplings add up to: Ti1 +43.9, Ti2 +84.6 meV. In such a sum each counts as positive where it favours this order. The model fades them out between 7 and 14 Å, and each sum is of the faded ones, though the chief couplings are given whole. Pairs that the crystal's symmetry relates have different couplings in this order, which no Heisenberg model on a rigid lattice would give. One cause may be that the order strains the cell, so that the pairs' lengths differ from those listed by up to 0.06 Å. The couplings are therefore averaged, and then add up to: Ti1 +42.1, Ti2 +82.5 meV. In the model, parallel spins lie 76 meV per spin above this order, with the structure held.", "Cooled in UppASD, the model ends in a spiral or canted state, 1.2 meV per spin below this order. That gain is 3.5% of the cooled state's energy. In that state the Ti1–Ti2 pairs at 5.58 Å that are opposed in this order have a mean cosine of 0.00, and the Ti1–Ti2 pairs at 5.58 Å that are parallel in this order have a mean cosine of 0.00. That is for the averaged couplings. With those that were calculated, a small turn lowers this order's energy.", "In a classical Monte Carlo (UppASD) the cooled state orders at 121 K, against 316 K in mean field. Since that state isn't the collinear order that was calculated, neither of its temperatures is given as a value. Moments this small change their size as they turn, which the model leaves out, so the temperatures may be wrong by a factor of two or more.", "The remaining notes are on the crystal's structure and ground state.", "DFT often gives a metal weak moments that the real one lacks, so this one's may not be real.", "In its magnetic order, a distortion strains the crystal by up to 0.7% and shifts atoms by up to 0.04 Å, which is averaged out in the structure that is given."]}, "run_times": {"this_property": ["r²SCAN single point (18 atoms, 48 k-points, spin-polarised, light settings): 6 s on 16 vCPUs (AMD EPYC).", "r²SCAN single point with exchange couplings (18 atoms, 288 k-points, spin-polarised): 2.1 h on 16 vCPUs (AMD EPYC).", "UppASD, classical Heisenberg Monte Carlo temperature scan with the model's ground state (6 spins and 606 couplings per cell, supercells of some thousands of spins): 34 s on 16 vCPUs (AMD EPYC).", "Together these used 34 vCPU-hours."]}}